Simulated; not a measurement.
{"formula": "LaGd2Mg3Ir3", "space_group": "Amm2", "property": "electric field gradients and quadrupole couplings", "method": {"name": "r²SCAN", "program": "dft", "known_error": "These runs use the DFT code's usual PAW data, as the ground state did."}, "notes": ["The gradients are for atoms at rest. Vzz is the tensor's principal value of largest size. A coupling is the size of eQVzz/h, for the isotope's tabulated quadrupole moment Q (Stone, IAEA, INDC(NDS)-0833, 2021). A site's number counts its element's sites in the structure's order.", "Spin–orbit coupling is left out, which can move the gradients at and beside Gd and Ir. In our tests it moved some heavy elements' by next to nothing, and Bi's in Bi₂Se₃ by over half.", "The gradient at Gd is less sure than the known error says: in our tests on three metals, Gd's was 0.4 to 1.6 times the measured one.", "The gradients are those of the magnetic state, whose order, uneven filling of the orbitals or slight distortion can give a site a gradient or an asymmetry that the structure's symmetry forbids. Where it makes a site's atoms differ, the largest is given. An NQR line leaves out the hyperfine field of that order, which would split it.", "The remaining notes are on the crystal's structure and ground state.", "r²SCAN can choose the wrong magnetic order in a metal."], "caution": "Some of these results are doubtful; see the notes after them.", "structure": {"cell": {"a": 4.13, "b": 12.644, "c": 7.339}, "sites": [["La", "2a", 0, 0, 0], ["Gd", "4d", 0, 0.2057, 0.3791], ["Mg", "2b", 0.5, 0, 0.346], ["Mg", "4e", 0.5, 0.1219, 0.7011], ["Ir", "2a", 0, 0, 0.5774], ["Ir", "4e", 0.5, 0.1698, 0.0821]], "relaxed_in": "r²SCAN", "starting_structure": "a calculated one from the Open Quantum Materials Database"}, "values": {"sites": {"La": {"Vzz_1e21_V_per_m2": -1.86, "asymmetry": 0.02, "isotope": "139La", "quadrupole_coupling_size_MHz": 9.28, "highest_NQR_line_MHz": 1.99}, "Gd": {"Vzz_1e21_V_per_m2": -5.01, "asymmetry": 0.85, "isotope": "155Gd", "quadrupole_coupling_size_MHz": 154, "highest_NQR_line_MHz": 85.7}, "Mg1": {"Vzz_1e21_V_per_m2": 0.72, "asymmetry": 0.41, "isotope": "25Mg", "quadrupole_coupling_size_MHz": 3.46, "highest_NQR_line_MHz": 1.01}, "Mg2": {"Vzz_1e21_V_per_m2": -0.92, "asymmetry": 0.58, "isotope": "25Mg", "quadrupole_coupling_size_MHz": 4.45, "highest_NQR_line_MHz": 1.26}, "Ir1": {"Vzz_1e21_V_per_m2": -1.83, "asymmetry": 0.59, "Vzz_axis": "along c", "isotope": "191Ir", "quadrupole_coupling_size_MHz": 36.0, "highest_NQR_line_MHz": 19.0}, "Ir2": {"Vzz_1e21_V_per_m2": 15.0, "asymmetry": 0.55, "Vzz_axis": "along a", "isotope": "191Ir", "quadrupole_coupling_size_MHz": 296, "highest_NQR_line_MHz": 155}}}, "ground_state": {"method": "r²SCAN", "program": "dft", "energy_above_hull_meV_per_atom": 7, "magnetic_order": "antiferromagnetic", "kind_of_order_is_decided_in_this_method": false}, "notes_on_the_results": {"notes": ["At Ir1, a coarser mesh of k-points changes the gradient by 19%.", "By Löwdin's projections in the DFT code, Ir1's d orbitals hold 8.59 electrons, and dxy + dx²−y² − (dxz + dyz)/2 − dz² is +0.03, with z along the axis of Vzz; Ir2's d orbitals hold 8.35 electrons, and dxy + dx²−y² − (dxz + dyz)/2 − dz² is +0.04, with z along the axis of Vzz. These counts move charge from anions to cations, so they compare only between sites with like neighbours, and to about 0.03 electron. A positive imbalance makes Vzz more positive, but uneven p orbitals, which aren't counted, often outweigh it.", "The gradient at Ir1 and Ir2 is less sure than the known error says.", "At La, Gd, Mg1 and Mg2, a coarser mesh of k-points may change the gradient by up to a quarter, or by 0.04 × 10²¹ V/m² where it is small.", "Where the asymmetry is near 1, Vzz's sign and axis say little.", "The remaining notes are on the crystal's structure and ground state.", "The magnetic order is undecided, since the lowest states are too close to rank with confidence."]}, "run_times": {"this_property": ["r²SCAN single point with electric field gradients (18 atoms, 504 k-points, spin-polarised): 6.2 min on 16 vCPUs (Intel Xeon).", "r²SCAN single point with electric field gradients on a coarser k-mesh as a check (18 atoms, 240 k-points, spin-polarised): 2.2 min on 16 vCPUs (Intel Xeon).", "r²SCAN single point (18 atoms, 240 k-points, spin-polarised): 57 s on 16 vCPUs (AMD EPYC).", "Together these used 2.5 vCPU-hours."]}}